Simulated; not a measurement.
{"formula": "YbBe2H6", "space_group": "P-1", "property": "optical response and colour of a metal", "method": {"name": "r²SCAN", "program": "dft", "known_error": "In our tests on 21 metals, its reflectance near 633 nm missed the measured one by 4 percentage points in the median, but by 19 to 28 in copper, TiN and AuAl₂, and in an earlier test by 38 in VN."}, "notes": ["The spectrum is that of independent particles, without local fields or spin–orbit coupling. The free electrons' damping isn't calculated, but taken as 0.1 eV. The transitions between bands are smeared by 0.1 eV, and their lifetimes, which would smooth peaks and dips, are left out.", "A reflectance is a flat surface's at normal incidence, and the colour is that of its mirror reflection in daylight. They and ε are means over polarisations. The film is free-standing and has that mean ε, and the sunlight is AM1.5G. The sphere is far smaller than the wavelength, and a value for a range is a mean over photon energy. The dip is the lowest clear local minimum from 390 to 750 nm, and its place is only rough.", "Correlation, which makes the electrons of a narrow f band heavier, is left out, so the real plasma energies are probably lower. r²SCAN misplaces the f levels of Yb, so the transitions from or to them are unreliable.", "The remaining notes are on the crystal's structure and ground state.", "r²SCAN binds trivalent Yb too weakly, by about 0.6 eV for each Yb atom beyond its usual error, and divalent YbCl₂ by 0.4, in our tests against measurement."], "caution": "The crystal's structure or ground state is in some doubt; see the notes after the results.", "structure": {"cell": {"a": 4.311, "b": 4.037, "c": 5.443, "alpha": 88.42, "beta": 73.26, "gamma": 69.36}, "sites": [["Yb", "1a", 0, 0, 0], ["Be", "2i", 0.4081, 0.371, 0.6537], ["H", "2i", 0.0469, 0.4639, 0.759], ["H", "2i", 0.4316, 0.8333, 0.1756], ["H", "2i", 0.4474, 0.7219, 0.6259]], "relaxed_in": "r²SCAN", "starting_structure": "a calculated one from the Alexandria database"}, "values": {"unscreened_plasma_energy_of_free_electrons_eV": null, "polarisation_of_plasmon_and_onset": "none, as they are those of the mean ε", "lowest_plasmon_eV": null, "interband_onset_eV": null, "reflectance_percent": {"450 nm": 10, "550 nm": 11, "633 nm": 12, "650 nm": 12}, "permittivity_at_633_nm": {"ε1": 3.4, "ε2": 1.8}, "dip_in_reflectance": {"wavelength_nm": 470, "reflectance_percent": 10}, "interband_ε2": {"0.5 eV": 4.5, "0.75 eV": 5.1, "1 eV": 3.7, "1.25 eV": 2.3, "1.5 eV": 1.8, "2 eV": 1.7, "3 eV": 1.0, "5 eV": 2.1}, "colour_CIELAB": {"L*": 39, "a*": 1, "b*": 1, "C*": 2}, "sunlight_absorbed_by_an_opaque_piece_percent": 86, "daylight_through_a_10_nm_film_percent": 85, "width_of_hyperbolic_range_eV": 0.0, "absorption_of_a_small_sphere_in_water_um2_per_um3": {"400 to 700 nm": 6.4, "700 to 1350 nm": 6.2}, "mean_interband_ε2_from_800_to_2500_nm": 3.5}, "ground_state": {"method": "r²SCAN", "program": "dft", "energy_above_hull_meV_per_atom": 77, "magnetic_order": "none"}, "notes_on_the_results": {"notes": ["In this method it is a semimetal, whose few free carriers depend on how the Fermi level is smeared. Their plasma energy comes out about 0.3 eV (0.4 at 10° from b, 0.3 at 29° from c and 0.2 at 28° from a), which is too rough to count as a value, and the plasmon gets none either.", "Up to 8 eV, the mean ε₂ of the transitions between bands has a local peak of 5.2 at 0.7 eV. It is already over 1 at 0.3 eV, the lowest energy that is looked at, so no onset is given. But it falls under 1 higher up. Counting only energies below 5 eV, it stays there longest from 3.10 eV, and that stretch ends at 4.34 eV.", "At 633 nm, depending on the polarisation, the reflectance runs from 9 to 15%, a contrast of 5 points by the unrounded values.", "Between 0.5 and 5 eV, a small sphere of it in water absorbs with its most prominent peak at 2.00 eV, where its cross-section for each volume is 7.2 μm² per μm³ and ε is 3.5 + 2.4i for the polarisation that absorbs most. By 5 eV that cross-section has risen further, to 14. The sphere's plasmon needs ε₁ near −3.5 and a small ε₂.", "The remaining notes are on the crystal's structure and ground state.", "r²SCAN puts ytterbium's filled 4f states too high, which often closes a gap. In that functional the crystal's electrons nearly fill whole bands, so the real one may well be a semiconductor.", "Spin–orbit coupling takes the ground state's density of states at the Fermi level from 0.05 to 0.97 per eV per atom. So large a change may come from a sharp peak, and is then unreliable."]}, "run_times": {"this_property": ["r²SCAN single point with independent-particle optics (9 atoms, 756 k-points, 378-point k-mesh for the optics, 53 bands, k·p interpolation between the k-points): 20 s on 16 vCPUs (Intel Xeon)."]}}